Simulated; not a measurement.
{"formula": "Hf4AsTe5", "space_group": "C2/m", "property": "relaxed structure and formation energy", "method": {"name": "r²SCAN+rVV10", "program": "dft"}, "notes": ["A learned potential took the relaxation's first steps, and DFT finished it. No distortion of lower symmetry was looked for, except any that an order of spins or orbitals brings, so the crystal may be unstable against one.", "The values with spin–orbit coupling rest on a further run, with no atom moved. All the others leave it out.", "The hull is built from a list of measured and predicted phases of these elements, in the same method. Most of those were relaxed by a learned potential and then loosely by DFT, which in a few left the potential's cell as it was.", "In our tests the cohesive energies of 22 transition metals missed by 0.4 eV per atom on average, and a compound carries its elements' errors in proportion.", "The states at the Fermi level are averaged over about 0.1 eV.", "A label such as Hf1 counts that element's sites, in the structure's order.", "The formation energy is relative to hcp Hf, grey As and trigonal Te.", "Our list of phases has no other structure of this formula, so none was compared."], "values": {"formation_energy_eV_per_atom": -0.958, "energy_above_hull_meV_per_atom": 40, "cohesive_energy_eV_per_atom": 5.19, "band_gap_eV": 0.0, "states_at_fermi_level_per_eV_per_atom": 0.3, "unenhanced_sommerfeld_coefficient_mJ_per_K2_per_mol_of_atoms": 0.7, "density_g_per_cm3": 8.93, "volume_Å3_per_atom": 26.55, "magnetic_order": "none", "formation_energy_with_spin_orbit_eV_per_atom": -0.952, "band_gap_with_spin_orbit_eV": 0.0, "states_at_fermi_level_with_spin_orbit_per_eV_per_atom": 0.3, "dimensions_of_bonding": 3, "is_polar": false, "nearest_neighbours_Å": {"Hf–As": 2.61, "Hf–Te": 2.85}, "neighbours": {"Hf1": "1 As at 2.61 Å and 5 Te (2 at 2.86, 2 at 2.90 and 1 at 3.00 Å) [HfAsTe₅ octahedron, angles 83 to 96°]", "Hf2": "2 As at 2.65 Å and 4 Te (1 at 2.85, 1 at 2.92 and 2 at 2.94 Å) [HfAs₂Te₄ octahedron, angles 83 to 95°]", "As": "6 Hf (2 at 2.61 and 4 at 2.65 Å)", "Te1": "4 Hf at 2.94 Å", "Te2": "4 Hf (2 at 2.90, 1 at 2.92 and 1 at 3.00 Å)", "Te3": "3 Hf (1 at 2.85 and 2 at 2.86 Å)"}, "shortest_distances_of_other_pairs_Å": {"Hf–Hf": 3.6}, "lowest_mixture_of_other_formulas": [{"formula": "HfTe2", "space_group": "P-3m1", "share_of_atoms": 0.75, "formation_energy_eV_per_atom": -0.981, "structure_is_from": "the Materials Project"}, {"formula": "Hf3As2", "space_group": "Pnma", "share_of_atoms": 0.25, "formation_energy_eV_per_atom": -1.048, "structure_is_from": "the Materials Project"}], "energy_above_that_mixture_meV_per_atom": 40}, "structure": {"cell": {"a": 17.416, "b": 3.895, "c": 8.012, "beta": 102.37}, "sites": [["Hf", "4i", 0.1534, 0, 0.0741], ["Hf", "4i", 0.5, 0, 0.2245], ["As", "2a", 0, 0, 0], ["Te", "2c", 0, 0, 0.5], ["Te", "4i", 0.3291, 0, 0.1827], ["Te", "4i", 0.3336, 0, 0.6606]], "relaxed_in": "r²SCAN+rVV10", "before_relaxation": {"source": "a calculated one from the Alexandria database", "space_group": "C2/m", "cell": {"a": 17.519, "b": 3.901, "c": 8.093, "beta": 102.09}, "sites": [["Hf", "4i", 0.1532, 0, 0.0719], ["Hf", "4i", 0.4995, 0, 0.2231], ["As", "2a", 0, 0, 0], ["Te", "2c", 0, 0, 0.5], ["Te", "4i", 0.3287, 0, 0.1847], ["Te", "4i", 0.3342, 0, 0.6629]]}}, "notes_on_the_results": {"notes": ["Through its 1 As and 5 Te, Hf1 shares edges with 8 Hf, and corners with 2 Hf (Hf–As/Te–Hf 170 to 180°). Through its 2 As and 4 Te, Hf2 shares edges with 8 Hf, and corners with 5 Hf (Hf–As/Te–Hf 170 to 180°).", "No lower state came from starting with parallel spins."], "on_the_method": {"known_error": "On compounds with a large volume per atom in our tests, it missed measured formation enthalpies by 0.06 eV per atom and volumes by 1.7% on average. Its competing phases and elements may have used any of our builds. Put on one zero, their energies agreed within 0.13 meV per atom in nine of ten, but about one magnetic run in fifty ended in another state."}}, "run_times": {"relaxation_and_ground_state": ["The learned potential PET-MAD, first guess at the structure, which DFT may not use (10 atoms): 9 s on 4 vCPUs (AMD EPYC).", "r²SCAN+rVV10 single point, 2 runs (10 atoms): 12 s (144 k-points, light settings) and 15 s (36 k-points, spin-polarised) on 4 vCPUs (AMD EPYC).", "r²SCAN+rVV10 single point, 3 runs (10 atoms): from 10 s (144 k-points, spin-polarised, light settings) to 17 s (405 k-points) on 16 vCPUs (AMD EPYC), summing to 39 s.", "r²SCAN+rVV10 relaxation (10 atoms, 160 k-points, 6 steps): 19 s on 16 vCPUs (AMD EPYC).", "r²SCAN+rVV10 single point with band energies (10 atoms, 200 k-points, bands at 239 k-points): 21 s on 16 vCPUs (AMD EPYC).", "r²SCAN+rVV10 single point with density of states (10 atoms, 80 k-points, 640-point k-mesh for the density of states): 16 s on 16 vCPUs (AMD EPYC).", "r²SCAN+rVV10+SOC single point with density of states (10 atoms, 80 k-points, 640-point k-mesh for the density of states): 49 s on 16 vCPUs (AMD EPYC).", "Together these used 41 vCPU-minutes."]}}